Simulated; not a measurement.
{"formula": "Rb3BiCd2O6", "space_group": "C2/m", "property": "spin–orbit splittings at the band edges", "method": {"name": "r²SCAN with spin–orbit coupling", "program": "dft", "known_error": "In our tests on 11 semiconductors with no atom heavier than tellurium, r²SCAN's split-off energies were typically 5% under the measured ones (in Carrier and Wei, arXiv:cond-mat/0403409), while its gaps are usually too narrow, and its spin splittings have had only one test against measurement (Sakano et al., arXiv:1205.3005)."}, "notes": ["The bands, and so the gap, were made self-consistent with spin–orbit coupling, with no atom moved.", "The crystal has an inversion, which with time reversal keeps every level twofold, so no band's spins are split.", "Coordinates of k are in the reciprocal axes of the conventional cell.", "The remaining notes are on the crystal's structure and ground state.", "The gap of an oxide of Zn, Cd, In or tetravalent Sn in r²SCAN is often half the real one."], "values": {"r²SCAN_gap_without_the_coupling_eV": 1.57, "r²SCAN_gap_with_the_coupling_eV": 1.6, "valence_top_at": "near k = (0.62, 0, 0.02)", "conduction_bottom_at": "Γ", "valence_spin_splitting_meV": 0, "valence_spin_splitting_coefficient_α_eV_Å": 0, "conduction_spin_splitting_meV": 0, "conduction_spin_splitting_coefficient_α_eV_Å": 0}, "structure": {"cell": {"a": 5.947, "b": 10.321, "c": 6.687, "beta": 107.04}, "sites": [["Rb", "2a", 0, 0, 0], ["Rb", "4g", 0, 0.3252, 0], ["Bi", "2d", 0, 0.5, 0.5], ["Cd", "4h", 0, 0.1661, 0.5], ["O", "4i", 0.2581, 0, 0.6851], ["O", "8j", 0.2135, 0.3478, 0.6797]], "relaxed_in": "r²SCAN", "starting_structure": "a calculated one from the Alexandria database"}, "ground_state": {"method": "r²SCAN", "program": "dft", "energy_above_hull_meV_per_atom": 0, "magnetic_order": "none"}, "notes_on_the_results": {"notes": ["Without the coupling, neither edge is a threefold level that lies clear of the other bands, so no split-off energy is given."]}, "run_times": {"this_property": ["r²SCAN+SOC single point with band energies (12 atoms, 48 k-points, with a search for the band edges over many further k-points): 9 s on 16 vCPUs (AMD EPYC)."]}}